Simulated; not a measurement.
{"material": "amorphous B₆₉Mg₃₁ oxide", "family": "silicate glasses and oxynitrides", "design": {"base": "B", "second": "Mg", "second_percent": 31, "third": null, "third_percent": 0, "fourth": null, "fourth_percent": 0, "nitrogen": 0}, "nominal_atomic_percent": {"B": 29.42, "Mg": 13.22, "O": 57.36}, "method": "One cell of this glass, which learned potentials quenched from the melt and DFT then relaxed. One cell's values scatter about the glass's. Springs kept the hot anions from pairing. So fast a quench leaves more disorder than a real glass has, and the composition may really crystallise or unmix. VASP then calculated the cells in r²SCAN+rVV10 at one k-point, without spin. A cell counts as relaxed if no force is over 0.15 eV/Å. A learned potential proposes how the ions follow a strain or a field, and directions in which it slides are pinned. That can leave one cell's modulus a fifth too high. The moduli are Voigt's averages, an upper bound. Neighbours are counted within 1.32 times the cation's usual distance to its three nearest anions, and their means are over the cations. The mean bond length averages each kind of bond's median. The formation energy is from the elements' crystals and molecules, whose runs had their own cutoff and k-meshes, with no correction. The electrons' responses are plain r²SCAN's. The spectrum is of independent electrons on a finer mesh, with the empty bands raised by HSE06's shift. Tauc's line is fitted where α is 30,000 to 200,000 per cm, and no gap is given where it ends well below the cells' lowest transitions. The index is at 633 nm, from ε∞ in a finite field, with that spectrum's dispersion.", "check_against_measurements": {"summary": "Against measurements on dense films and bulk glasses of oxides and oxynitrides, this method's mean error, and its root-mean-square error in a change, were: density 1% low and 5% (45 cases); Young's modulus 18% low and 21% (29 cases); index 1% high and 3% (34 cases); dielectric constant κ 3% low and 37% (76 cases); Tauc gap 13% low and 23% (31 cases, and 1 with no value). Over amorphous materials of all sorts, they were 1% high and 2% for 50 bond lengths, and 1% high and 13% for 53 coordination numbers. No formation energy or thermal conductivity was compared.", "properties": {"density": {"bar": "met", "least_change_taken_as_resolved": "12%"}, "Young's modulus": {"bar": "missed, with an error in a change of 21% (23% among films), against a bar of 11% and 64% for predicting no change", "least_change_taken_as_resolved": "26%"}, "refractive index": {"bar": "missed, with an error in a change of 4.1% among films, against a bar of 3.5% and 19% for predicting no change", "least_change_taken_as_resolved": "7%"}, "dielectric constant κ": {"bar": "missed, with an error in a change of 37% (45% among films), against a bar of 15% and 90% for predicting no change", "least_change_taken_as_resolved": "57%"}, "Tauc gap": {"bar": "missed, with an error in a change of 23%, against a bar of 9% and 39% for predicting no change", "least_change_taken_as_resolved": "26%"}, "mean bond length": {"bar": "missed, with an error in a change of 2.7% among films, against a bar of 2% and 22% for predicting no change", "least_change_taken_as_resolved": "4%"}, "mean coordination number": {"bar": "missed, with an error in a change of 13% (15% among films), against a bar of 10% and 69% for predicting no change", "least_change_taken_as_resolved": "17%"}}}, "atoms_in_the_cell": {"B": 30, "Mg": 13, "O": 58}, "density_g_per_cm3": 2.484, "youngs_modulus_gpa": 83.781, "mean_coordination": 3.767, "mean_bond_length_angstrom": 1.663, "formation_energy_ev_per_atom": -2.679, "static_dielectric_constant": 6.006, "refractive_index": 1.58, "tauc_gap_ev": 7.018, "bulk_modulus_gpa": 71.444, "shear_modulus_gpa": 32.111, "electronic_dielectric_constant": 2.466, "hse06_gap_between_levels_at_gamma_ev": 6.421, "failures": [], "structure_from_the_learned_potential": {"cubic_cell_side_angstrom": 10.328, "positions_angstrom": {"B": [[1.653, 8.018, 0.442], [8.725, 2.42, 3.728], [4.209, 4.47, 4.626], [1.393, 4.817, 2.613], [7.817, 5.983, 3.811], [0.466, 2.62, 2.58], [4.159, 2.689, 6.199], [1.032, 0.22, 7.305], [3.878, 0.838, 4.767], [5.977, 9.372, 0.725], [1.97, 6.256, 8.92], [4.26, 3.814, 2.211], [0.174, 4.972, 7.479], [7.628, 9.322, 2.505], [5.637, 7.001, 2.8], [9.582, 6.848, 6.18], [0.02, 6.265, 3.898], [8.181, 1.727, 6.113], [1.118, 2.765, 8.079], [5.761, 7.948, 7.212], [3.816, 0.29, 0.617], [0.071, 9.718, 9.648], [1.488, 9.439, 4.771], [7.076, 1.609, 8.229], [6.737, 6.099, 8.479], [8.266, 4.966, 10.058], [8.276, 8.947, 0.223], [2.827, 1.478, 2.667], [8.742, 1.238, 9.994], [8.523, 3.067, 1.433]], "Mg": [[7.656, 4.383, 6.411], [3.687, 7.276, 5.28], [3.445, 6.093, 0.826], [0.47, 4.306, 0.113], [9.397, 9.461, 5.079], [4.273, 5.286, 7.444], [6.15, 9.22, 4.77], [3.995, 1.475, 8.216], [6.273, 5.347, 1.143], [2.802, 2.88, 0.445], [8.021, 9.204, 7.733], [0.315, 0.037, 1.984], [3.638, 8.897, 2.89]], "O": [[1.056, 9.975, 6.036], [3.975, 1.3, 6.127], [8.153, 0.868, 8.796], [0.175, 6.806, 5.136], [4.747, 9.647, 0.255], [9.984, 3.153, 1.453], [3.394, 1.171, 10.038], [7.546, 2.434, 7.153], [1.249, 5.746, 7.854], [7.948, 2.929, 2.759], [2.619, 8.724, 4.637], [2.587, 7.819, 1.369], [1.467, 1.523, 7.524], [6.301, 5.084, 7.728], [3.257, 5.916, 9.129], [5.85, 1.418, 8.55], [9.129, 6.024, 3.334], [4.764, 0.027, 4.235], [4.348, 4.702, 3.259], [1.513, 1.727, 2.022], [5.081, 6.909, 1.573], [3.358, 0.266, 1.923], [6.912, 6.408, 2.8], [7.867, 9.284, 3.808], [3.723, 2.572, 2.237], [9.36, 4.818, 9.354], [8.472, 0.439, 6.173], [8.65, 9.181, 1.55], [6.247, 9.094, 6.675], [1.272, 7.046, 9.824], [4.6, 7.332, 6.971], [8.075, 2.038, 0.505], [9.956, 0.663, 10.295], [0.97, 9.222, 0.378], [4.66, 3.246, 5.05], [3.914, 3.292, 7.365], [2.778, 1.286, 4.063], [9.407, 5.592, 6.844], [3.704, 5.375, 5.456], [4.598, 4.279, 0.966], [9.02, 8.013, 6.466], [9.905, 1.779, 3.411], [6.688, 7.409, 8.128], [5.081, 7.686, 3.842], [0.556, 9.533, 3.78], [0.294, 3.598, 7.324], [6.329, 9.514, 2.051], [1.154, 6.058, 3.146], [0.597, 9.774, 8.326], [1.556, 3.169, 9.29], [7.241, 5.884, 9.771], [6.959, 8.966, 10.193], [7.386, 5.6, 4.976], [1.018, 3.723, 3.32], [9.167, 8.842, 9.543], [7.958, 4.348, 0.923], [8.33, 2.607, 5.05], [1.959, 4.724, 1.344]]}}, "structure_relaxed_by_dft": {"cubic_cell_side_angstrom": 10.158, "positions_angstrom": {"B": [[1.667, 7.995, 0.51], [8.499, 2.442, 3.751], [4.335, 4.204, 4.428], [1.515, 4.841, 2.834], [7.866, 5.953, 3.768], [0.516, 2.573, 2.696], [4.253, 2.647, 6.243], [0.918, 0.272, 7.13], [4.03, 0.935, 4.56], [5.815, 8.981, 0.653], [1.964, 6.247, 8.802], [4.271, 3.665, 1.804], [10.127, 5.0, 7.813], [7.359, 9.22, 2.517], [5.638, 6.877, 2.789], [9.224, 6.814, 6.334], [0.173, 6.275, 4.159], [7.852, 1.643, 6.131], [1.039, 2.78, 7.862], [5.294, 7.823, 7.205], [3.669, 0.076, 0.323], [0.084, 9.642, 9.523], [1.367, 9.248, 4.653], [6.732, 1.679, 8.309], [6.607, 5.923, 8.174], [8.445, 5.022, 9.846], [8.161, 8.743, 0.295], [2.885, 1.536, 2.328], [8.499, 1.312, 9.902], [8.49, 3.202, 1.466]], "Mg": [[6.863, 4.046, 5.975], [3.225, 6.938, 4.92], [3.45, 6.079, 0.811], [0.916, 3.951, 0.273], [9.132, 9.329, 5.037], [3.991, 5.235, 7.227], [5.984, 8.893, 4.952], [4.349, 0.338, 7.803], [6.353, 5.361, 1.019], [3.717, 2.706, 9.372], [7.72, 9.043, 7.783], [0.206, 0.061, 2.012], [3.737, 8.871, 2.846]], "O": [[0.901, 9.748, 5.902], [4.02, 1.291, 5.987], [7.729, 0.816, 8.832], [0.14, 6.771, 5.42], [4.656, 9.246, 0.016], [9.915, 3.09, 1.528], [3.209, 0.712, 9.404], [7.152, 2.346, 7.14], [1.273, 5.653, 7.789], [7.844, 3.098, 2.769], [2.583, 8.7, 4.496], [2.609, 7.783, 1.432], [1.2, 1.592, 7.139], [6.02, 4.954, 7.491], [3.277, 5.925, 8.999], [5.498, 1.686, 8.746], [9.205, 6.088, 3.392], [4.808, 10.112, 4.157], [4.518, 4.224, 3.054], [1.45, 1.586, 2.172], [5.105, 6.811, 1.539], [3.38, 0.26, 1.668], [6.965, 6.398, 2.753], [7.564, 9.191, 3.821], [3.545, 2.559, 1.516], [9.666, 4.857, 9.318], [8.161, 0.368, 6.233], [8.441, 9.147, 1.598], [5.622, 9.17, 6.964], [1.306, 7.089, 9.678], [4.239, 7.203, 6.682], [7.915, 2.258, 0.492], [9.719, 0.754, 10.135], [0.956, 9.188, 0.457], [5.051, 3.243, 5.202], [3.856, 3.257, 7.339], [3.203, 1.633, 3.748], [9.067, 5.771, 7.2], [3.643, 5.088, 5.138], [4.744, 4.289, 0.674], [8.482, 7.948, 6.334], [9.679, 1.784, 3.524], [6.323, 7.252, 7.949], [4.992, 7.446, 3.843], [0.403, 9.246, 3.688], [0.086, 3.636, 7.349], [6.082, 9.325, 1.961], [1.428, 6.013, 3.633], [0.605, 9.682, 8.216], [1.757, 3.061, 8.99], [7.347, 5.721, 9.355], [6.869, 8.514, 10.068], [7.407, 5.49, 4.899], [1.063, 3.696, 3.414], [9.041, 8.709, 9.438], [8.127, 4.546, 0.939], [7.938, 2.492, 5.032], [2.006, 4.928, 1.567]]}}, "run_times": ["melt and quench on the learned potential PET-MAD-S 1.6 (with VASP's single points, to correct its pressure), 6 runs (101 to 103 atoms): 3,315 to 6,963 s each on 4 vCPUs (AMD EPYC).", "r²SCAN+rVV10 relaxation in VASP, 6 runs (101 to 103 atoms): 221 to 2,134 s each on 16 vCPUs (AMD EPYC).", "r²SCAN response to a field in VASP, 4 runs (101 to 103 atoms): 800 to 1,010 s each on 16 vCPUs (AMD EPYC, Intel Xeon).", "r²SCAN+rVV10 force constants in VASP, 4 runs (101 to 103 atoms): 411 to 569 s each on 16 vCPUs (AMD EPYC, Intel Xeon).", "r²SCAN+rVV10 elastic constants in VASP, 6 runs (101 to 103 atoms): 339 to 780 s each on 16 vCPUs (AMD EPYC, Intel Xeon).", "HSE06 levels in VASP, 4 runs (101 to 103 atoms): 109 to 197 s each on 16 vCPUs (AMD EPYC).", "r²SCAN optical spectrum in VASP, 4 runs (101 to 103 atoms): 386 to 818 s each on 16 vCPUs (AMD EPYC, Intel Xeon).", "r²SCAN response to a field in VASP (again, by damped steps, as the Born charges had missed their sum rule) (103 atoms): 845 s on 16 vCPUs (Intel Xeon)."]}